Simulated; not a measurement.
{"formula": "BaZnMnF6", "space_group": "P312", "property": "refractive index and optical absorption", "method": {"name": "r²SCAN+U by independent particles, moved to HSE06's gap, without excitons, local fields, phonons or spin–orbit coupling", "program": "dft", "known_error": "We have no test on magnets, and in our tests on 54 other crystals with direct gaps over 1.2 eV, it missed the refractive index measured below the gap by 3% on average."}, "notes": ["In a magnet one shift for all transitions is crude, and those within an ion's own shell, which colour many such crystals, are missing.", "The onsets share the error of HSE06's gap. We have no test on such salts of divalent manganese, and in our tests on ten ionic halides without moments, to which it gave 4 to 6 eV, HSE06 was 1.1 to 2.6 eV narrower than the measured band gap.", "The remaining notes are on the crystal's structure and ground state.", "In our tests on five chlorides and bromides, the gap in r²SCAN with a U was up to 1.5 eV too narrow. We have tested no fluoride, whose gap may be several eV too narrow.", "r²SCAN+U can choose the wrong magnetic order, or give one to a crystal that really has none."], "caution": "The crystal's structure or ground state is in some doubt; see the notes after the results.", "structure": {"cell": {"a": 5.486, "c": 5.552}, "sites": [["Ba", "1a", 0, 0, 0], ["Zn", "1d", "1/3", "2/3", 0.5], ["Mn", "1f", "2/3", "1/3", 0.5], ["F", "6l", 0.0111, 0.3799, 0.293]], "relaxed_in": "r²SCAN+U (U = 1.7 eV on Mn)", "starting_structure": "a calculated one from the Alexandria database"}, "values": {"refractive_index_at_long_wavelengths": 1.47, "electronic_permittivity": 2.16, "refractive_index_at_589_nm": 1.48, "birefringence_at_long_wavelengths": 0.002, "birefringence_at_589_nm": 0.002, "abbe_number": 80, "onset_of_direct_absorption_at_1_per_μm_eV": 6.74, "onset_above_band_gap_eV": 1.99, "onset_of_direct_absorption_at_10_per_μm_eV": 8.63, "direct_absorption_at_589_nm_per_μm": 0, "efficiency_of_an_ideal_solar_cell_0.5_μm_thick_by_direct_absorption_percent": 0.0}, "ground_state": {"method": "r²SCAN+U", "program": "dft", "energy_above_hull_meV_per_atom": 29, "magnetic_order": "ferromagnetic", "kind_of_order_is_decided_in_this_method": false}, "notes_on_the_results": {"notes": ["Every transition is moved up by 1.17 eV, which makes the least direct gap 4.79 eV, as in HSE06. The band gap in HSE06 is 4.75 eV, and without phonons nothing is absorbed between the two.", "The transition across r²SCAN+U's least direct gap, at Γ, is forbidden or nearly so: its Kane energy 2|p|²/m is under 0.01 eV. No transition at that point up to 3.0 eV higher has a mean Kane energy of 1 eV.", "Direct absorption that is under 1 per μm, but can still matter in a thick piece, begins at the least direct gap of 4.79 eV.", "Some polarisation reaches 1 per μm at 6.58 eV, and at 7.00 eV all of them do, a spread of 0.42 eV. By axis, it is first reached at 6.58 eV across c and 7.00 eV along c.", "Up to 12 eV, the mean ε₂, smoothed, has peaks of 1.7 at 10.3 eV and 1.8 at 11.4 eV.", "The remaining notes are on the crystal's structure and ground state.", "The magnetic order is undecided, since the lowest states are too close to rank with confidence.", "The gap depends on the order: in r²SCAN+U and on the same k-points, another state, with opposed spins and no net moment, has a gap that is 0.14 eV wider."]}, "run_times": {"this_property": ["HSE06 single point with band energies (9 atoms, 4×4×4 k-mesh, bands at 2 k-points, spin-polarised): 57 s on 16 vCPUs (AMD EPYC).", "r²SCAN+U single point with independent-particle optics, 2 runs (9 atoms, 392 k-points, spin-polarised): 68 s (1 k-point for the optics, 28 empty bands) and 26 min (41 empty bands) on 4 vCPUs (AMD EPYC).", "Together these used 2.1 vCPU-hours."]}}